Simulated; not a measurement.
{"formula": "BaSn", "space_group": "Cmcm", "property": "surface energy and work function", "of": {"face": "(0 1 0)", "termination": "Ba, with Sn at 0.78 Å beneath it as cut"}, "method": {"name": "r²SCAN on a slab", "program": "dft", "known_error": "In our r²SCAN tests, work functions were 0.2 eV too low on average and up to 0.7 (37 faces of 16 crystals), and five elements' mean surface energies within 21% of measurement; compounds' are untested."}, "notes": ["The surface stress is rough: in our test on one face of a metal, it went from 0.8 to 1.9 N/m with the mesh and the thickness.", "The cut breaks 15.8 Ba–Ba (4.61 Å) and 7.9 Ba–Sn (3.70 Å) bonds per nm², for the two new faces together.", "The slab is bare and stoichiometric. A learned potential (PET-OMat) chose its cut and starting positions, from which r²SCAN relaxed it. A reconstruction may have been missed, and no other thickness was tried.", "The values leave out spin–orbit coupling."], "caution": "Some of these results are doubtful; see the notes after them.", "structure": {"cell": {"a": 5.374, "b": 12.63, "c": 4.708}, "sites": [["Ba", "4c", 0, 0.1344, 0.25], ["Sn", "4c", 0, 0.4274, 0.25]], "relaxed_in": "r²SCAN", "starting_structure": "a measured one from the Crystallography Open Database", "slab": {"atoms": 8, "thickness_A": 12.6, "surface_cell": {"a": 4.71, "b": 5.37, "gamma": 90.0}}}, "values": {"surface_energy_J_per_m2": 0.3, "work_function_eV": 1.75, "tensile_surface_stress_averaged_over_directions_N_per_m": 0.5, "outer_atoms_move_out_from_slab_middle_A": {"Ba": -0.06}}, "ground_state": {"method": "r²SCAN", "program": "dft", "energy_above_hull_meV_per_atom": 0, "magnetic_order": "none"}, "notes_on_the_results": {"notes": ["The atoms of so soft a crystal can stay where the learned potential left them, with forces under the limit, so the outer atoms' moves are unsure."]}, "run_times": {"this_property": ["The learned potential PET-OMat, first guess at the structure, which DFT may not use (4 atoms): 9 s on 4 vCPUs (AMD EPYC).", "The learned potential PET-OMat, screening and relaxations of candidate slabs, 3 runs (at most 112 atoms): from 20 s (1 face) to 56 s (12 faces) on 16 vCPUs (AMD EPYC), summing to 97 s.", "r²SCAN relaxation in a fixed cell, 4 runs (cell with vacuum): from 9 s (12 atoms, 49 k-points, 4 steps) to 57 s (24 atoms, 24 k-points, 4 steps) on 16 vCPUs (AMD EPYC), summing to 98 s.", "r²SCAN single point, 4 runs: from 19 s (4 atoms, 1,452 k-points) to 31 s (8 atoms, 132 k-points, cell with vacuum) on 4 vCPUs (AMD EPYC), summing to 98 s.", "r²SCAN single point, 4 runs: from 17 s (12 atoms, 96 k-points, cell with vacuum) to 97 s (24 atoms, 48 k-points, cell with vacuum) on 16 vCPUs (AMD EPYC), summing to 2.6 min.", "r²SCAN single point with band energies (24 atoms, 48 k-points, bands at 17 k-points, cell with vacuum): 2.4 min on 16 vCPUs (AMD EPYC).", "Together these used 2.3 vCPU-hours.", "These runs were for 4 cuts of its faces together."]}}